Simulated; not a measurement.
{"formula": "Ag2Ga2Bi", "space_group": "I4/mmm", "property": "electric field gradients and quadrupole couplings", "method": {"name": "r²SCAN", "program": "dft", "known_error": "In our tests on 74 crystals, 83 quadrupole couplings of various elements lay typically 10% from the measured ones, and within 25% four times in five, though small ones can be far off."}, "notes": ["The gradients are for atoms at rest. Vzz is the tensor's principal value of largest size. A coupling is the size of eQVzz/h, for the isotope's tabulated quadrupole moment Q (Stone, IAEA, INDC(NDS)-0833, 2021, and for Bi arXiv:2503.19488). The gradients are calculated with harder PAW data than usual, which can change the gradients at elements other than Bi by about a tenth.", "Spin–orbit coupling is left out, which can move the gradients at and beside Bi. In our tests it moved some heavy elements' by next to nothing, and Bi's in Bi₂Se₃ by over half."], "caution": "Some of these results are doubtful; see the notes after them.", "structure": {"cell": {"a": 3.971, "c": 13.088}, "sites": [["Ag", "4e", 0, 0, 0.3916], ["Ga", "4d", 0, 0.5, 0.25], ["Bi", "2a", 0, 0, 0]], "relaxed_in": "r²SCAN", "starting_structure": "a calculated one from the Alexandria database"}, "values": {"sites": {"Ag": {"Vzz_1e21_V_per_m2": -4.28, "asymmetry": 0.0}, "Ga": {"Vzz_1e21_V_per_m2": 1.47, "asymmetry": 0.0, "isotope": "69Ga", "quadrupole_coupling_size_MHz": 6.08, "highest_NQR_line_MHz": 3.04}, "Bi": {"Vzz_1e21_V_per_m2": -9.1, "asymmetry": 0.0, "Vzz_axis": "along c", "isotope": "209Bi", "quadrupole_coupling_size_MHz": 92.8, "highest_NQR_line_MHz": 15.5}}}, "ground_state": {"method": "r²SCAN", "program": "dft", "energy_above_hull_meV_per_atom": 139, "magnetic_order": "none"}, "notes_on_the_results": {"notes": ["At Bi, a coarser mesh of k-points changes the gradient by 6%.", "By Löwdin's projections, Bi's p orbital along the axis of Vzz holds 1.06 electrons, and the two across it 1.12 each on average. These counts move charge from anions to cations, so they compare only between sites with like neighbours, and to about 0.03 electron. In our tests an imbalance of under 0.2 electron followed the gradient poorly.", "At Ag and Ga, a coarser mesh of k-points may change the gradient by up to a quarter, or by 0.04 × 10²¹ V/m² where it is small."]}, "run_times": {"this_property": ["r²SCAN single point with electric field gradients, 2 runs (5 atoms, 800 eV cutoff): 58 s (1,944 k-points) and 1.7 min (3,969 k-points) on 4 vCPUs (Intel Xeon).", "r²SCAN single point (5 atoms, 972 k-points): 18 s on 4 vCPUs (Intel Xeon).", "Together these used 12 vCPU-minutes."]}}